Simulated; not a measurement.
{"formula": "Ni2Cu3Zn3", "space_group": "Pmmm", "property": "optical response and colour of a metal", "method": {"name": "r²SCAN", "program": "dft", "known_error": "In our tests on 21 metals, its reflectance near 633 nm missed the measured one by 4 percentage points in the median, but by 19 to 28 in copper, TiN and AuAl₂, and in an earlier test by 38 in VN."}, "notes": ["The spectrum is that of independent particles, without local fields or spin–orbit coupling. The free electrons' damping isn't calculated, but taken as 0.1 eV. The transitions between bands are smeared by 0.1 eV, and their lifetimes, which would smooth peaks and dips, are left out.", "A reflectance is a flat surface's at normal incidence, and the colour is that of its mirror reflection in daylight. They and ε are means over polarisations. The film is free-standing and has that mean ε, and the sunlight is AM1.5G. The sphere is far smaller than the wavelength, and a value for a range is a mean over photon energy. The dip is the lowest clear local minimum from 390 to 750 nm, and its place is only rough.", "r²SCAN puts the filled d bands of Cu too high, so any transitions from them begin too low, in a true metal by some tenths of an eV.", "The lowest plasmon is taken as the first energy at which ε₁ rises through zero with an ε₂ under 2, or under 5 if that zero is sharp. The strongest peak of energy loss can lie far higher. Over 8 eV ε₁ often grazes zero, so the plasmon can be many eV wide, and another zero could have counted. Its energy hasn't been tested against measurement."], "values": {"unscreened_plasma_energy_of_free_electrons_eV": 6.17, "least_unscreened_plasma_energy_over_polarisations_eV": 5.05, "polarisation_of_plasmon_and_onset": "along c", "lowest_plasmon_eV": 11.1, "interband_onset_eV": null, "reflectance_percent": {"450 nm": 59, "550 nm": 62, "633 nm": 60, "650 nm": 59}, "permittivity_at_633_nm": {"ε1": -5.2, "ε2": 20}, "dip_in_reflectance": {"wavelength_nm": 720, "reflectance_percent": 56}, "interband_ε2": {"0.5 eV": 81, "0.75 eV": 38, "1 eV": 22, "1.25 eV": 16, "1.5 eV": 14, "2 eV": 20, "3 eV": 9.6, "5 eV": 7.5}, "plasmonic_quality_−ε1/ε2_at_633_nm": 0.26, "colour_CIELAB": {"L*": 82, "a*": -3, "b*": 2, "C*": 3}, "sunlight_absorbed_by_an_opaque_piece_percent": 32, "daylight_through_a_10_nm_film_percent": 23, "width_of_hyperbolic_range_eV": 0.0, "absorption_of_a_small_sphere_in_water_um2_per_um3": {"400 to 700 nm": 18, "700 to 1350 nm": 5.6}, "mean_interband_ε2_from_800_to_2500_nm": 29}, "structure": {"cell": {"a": 3.636, "b": 3.69, "c": 7.003}, "sites": [["Ni", "2q", 0, 0, 0.2507], ["Cu", "1e", 0, 0.5, 0], ["Cu", "2t", 0.5, 0.5, 0.2469], ["Zn", "1b", 0.5, 0, 0], ["Zn", "1d", 0.5, 0, 0.5], ["Zn", "1g", 0, 0.5, 0.5]], "relaxed_in": "r²SCAN", "starting_structure": "a calculated one from the Alexandria database"}, "ground_state": {"method": "r²SCAN", "program": "dft", "energy_above_hull_meV_per_atom": 23, "magnetic_order": "none"}, "notes_on_the_results": {"notes": ["The free electrons' plasma energy is 6.17 eV (6.3 along a, 5.0 along b and 7.0 along c). The plasmon is given for light polarised along c, where the crystal conducts best. With the transitions between bands, the lowest plasmon lies at 11.10 eV, where that polarisation's ε₁ rises through zero and ε₂, with the free electrons' part, is 1.7.", "Up to 8 eV, the mean ε₂ of the transitions between bands has a local peak of 20 at 2.0 eV. For light polarised along c, the ε₂ of the transitions between bands is already over 1 at 0.3 eV, the lowest energy that is looked at, so no onset is given. A clear window, in which it stays under 1 just above the plasmon, is looked for only where the plasmon lies under 5 eV.", "At 633 nm, depending on the polarisation, it reflects 60% along a, 57% along b and 63% along c, a contrast of 6 points.", "The absorption of a small sphere of it in water has no strong, clear peak between 0.5 and 5 eV, but rises to 67 μm² per μm³ by 5 eV. The sphere's plasmon needs ε₁ near −3.5 and a small ε₂.", "From 1.64 eV to 1.87 eV, ε₁ is negative for one polarisation and positive for another. But to count as hyperbolic it has to be larger in size than ε₂ in both, and no such range is 0.05 eV wide. Within that stretch it comes nearest at 1.72 eV, where ε is −6.3 + 17i along a, 2.1 + 19i along b and −5.8 + 19i along c."]}, "run_times": {"this_property": ["r²SCAN single point with independent-particle optics (8 atoms, 648 k-points, 324-point k-mesh for the optics, 109 bands, k·p interpolation between the k-points): 86 s on 4 vCPUs (AMD EPYC)."]}}